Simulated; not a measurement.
{"formula": "MoO3", "space_group": "P2_1/c", "property": "Seebeck coefficient against doping and temperature", "of": {"carriers": "electrons"}, "method": {"name": "Boltzmann equation at a constant relaxation time, on r²SCAN's bands with spin–orbit coupling", "program": "The DFT code and BoltzTraP2 26.3.1"}, "notes": ["BoltzTraP2 interpolated the bands from 244 k-points that symmetry leaves distinct, and misses further points near the edges by about 1 meV.", "Each mass is that of one parabolic band with as many electrons and the same conductivity or Seebeck coefficient.", "While one sign of carrier conducts, the coefficient depends on how the relaxation time changes with energy, and not on its length. The second set of values has scattering in proportion to the density of states, which in doped crystals missed measurements by more, nearly always falling short, and sometimes had the wrong sign.", "The highest power factor is sought among the dopings of 10¹⁷ to 10²¹ per cm³ that give the coefficient the carriers' own sign, and leave the Fermi level within 0.5 eV of the gap.", "Doping only moves the Fermi level in the static crystal's bands, which is crude at 10²¹ per cm³. Phonon drag and polarons are left out, and whether the crystal can be so doped or so heated isn't calculated.", "The remaining notes are on the crystal's structure and ground state.", "The gap in r²SCAN is typically 20 to 30% too narrow, by our tests."], "caution": "Some of these results are doubtful; see the notes after them.", "structure": {"cell": {"a": 7.192, "b": 7.62, "c": 10.526, "beta": 131.97}, "sites": [["Mo", "4e", 0.0389, 0.0436, 0.2871], ["Mo", "4e", 0.4589, 0.5349, 0.7083], ["O", "4e", 0.0221, 0.239, 0.7294], ["O", "4e", 0.2073, 0.0139, 0.9976], ["O", "4e", 0.2136, 0.0538, 0.5039], ["O", "4e", 0.284, 0.5351, 0.2835], ["O", "4e", 0.2864, 0.5357, 0.7883], ["O", "4e", 0.4894, 0.739, 0.2071]], "relaxed_in": "r²SCAN", "starting_structure": "a calculated one from the Materials Project"}, "values": {"net_doping_per_cm3": [1e+18, 1e+19, 1e+20, 1e+21], "seebeck_coefficient_microvolt_per_K": {"300 K": [-563, -368, -189, -40], "600 K": [-650, -452, -257, -84], "900 K": [-696, -497, -300, -120]}, "seebeck_coefficient_with_scattering_by_density_of_states_microvolt_per_K": {"300 K": [-456, -267, -132, -21], "600 K": [-594, -398, -215, -52], "900 K": [-650, -452, -259, -82]}, "seebeck_coefficient_by_axis_microvolt_per_K": {"best conducting": {"300 K": [-560, -366, -190, -44], "600 K": [-654, -456, -261, -90], "900 K": [-701, -503, -306, -125]}, "second": {"300 K": [-572, -376, -190, -30], "600 K": [-644, -445, -248, -61], "900 K": [-678, -480, -282, -91]}, "third": {"300 K": [-495, -302, -148, -113], "600 K": [-682, -486, -309, -192], "900 K": [-798, -601, -409, -223]}}, "conductivity_over_relaxation_time_1e18_per_ohm_m_s": {"300 K": [0.04, 0.39, 3.8, 34], "600 K": [0.037, 0.37, 3.7, 33], "900 K": [0.035, 0.35, 3.5, 32]}, "conductivity_over_relaxation_time_by_axis_1e18_per_ohm_m_s": {"best conducting": {"300 K": [0.07, 0.7, 6.7, 64], "600 K": [0.066, 0.66, 6.6, 63], "900 K": [0.064, 0.64, 6.4, 62]}, "second": {"300 K": [0.045, 0.45, 4.5, 37], "600 K": [0.043, 0.43, 4.2, 34], "900 K": [0.038, 0.38, 3.8, 30]}, "third": {"300 K": [0.003, 0.028, 0.2, 2.2], "600 K": [0.0022, 0.022, 0.21, 3.5], "900 K": [0.003, 0.03, 0.3, 4.8]}}, "fermi_level_above_the_conduction_band_bottom_eV": {"300 K": [-0.09, -0.03, 0.04, 0.22], "600 K": [-0.25, -0.13, 0.0, 0.21], "900 K": [-0.43, -0.25, -0.07, 0.19]}, "conductivity_mass_in_electron_masses": {"300 K": [0.71, 0.72, 0.74, 0.82], "600 K": [0.76, 0.76, 0.77, 0.84], "900 K": [0.8, 0.8, 0.81, 0.88]}, "seebeck_mass_in_electron_masses": {"300 K": [1.7, 1.8, 1.9, 1.4], "600 K": [1.7, 1.7, 1.7, 1.5], "900 K": [1.6, 1.6, 1.6, 1.5]}, "highest_power_factor_over_relaxation_time_1e10_W_per_m_K2_s": {"300 K": 14, "600 K": 30, "900 K": 48}, "doping_at_that_power_factor_per_cm3": {"300 K": 2e+20, "600 K": 3e+20, "900 K": 6e+20}, "seebeck_coefficient_at_that_power_factor_microvolt_per_K": {"300 K": -149, "600 K": -163, "900 K": -157}, "gap_of_these_bands_eV": 1.94}, "ground_state": {"method": "r²SCAN", "program": "dft", "energy_above_hull_meV_per_atom": 0, "magnetic_order": "none"}, "notes_on_the_results": {"notes": ["The bands have a gap of 1.94 eV, against a gap of 1.95 eV without spin–orbit coupling.", "Within 0.3 eV of their bottom, the conduction bands have minima at Γ (one valley), at the zone-boundary point k = (0, 0, 0.5) (one valley, 0.05 eV higher), at the zone-boundary point k = (0, 0.5, 0) (one valley, 0.28 eV higher) and at Γ (one valley, 0.30 eV higher). Here k is in the reciprocal axes of the conventional cell. Valleys with a barrier of under 15 meV between them count as one.", "The values without an axis are for grains of all orientations side by side. In so low a symmetry the axes are the conductivity's principal ones, which are found anew at each doping and temperature. It can conduct under 5% as well along the third as it does at best, so the coefficient there is of little use."], "on_the_method": {"known_error": "In our only tests with gaps over 1 eV in r²SCAN, on three oxides and TiCoSb, whose gaps reach 2.2 eV, it fell short of all 14 measured coefficients, typically by a third."}}, "run_times": {"this_property": ["r²SCAN+SOC single point with band energies, 3 runs (32 atoms, 24 k-points): from 34 s (bands at 33 k-points) to 1.9 min (bands at 136 k-points) on 16 vCPUs (AMD EPYC), summing to 3.8 min.", "BoltzTraP2, band interpolation and Boltzmann transport (32 atoms, 30 bands, 244 irreducible k-points): 6 s on 4 vCPUs (AMD EPYC).", "BoltzTraP2, band interpolation and search for valleys (32 atoms, 30 bands, 244 irreducible k-points): 3 s on 4 vCPUs (AMD EPYC).", "Together these used 61 vCPU-minutes."]}}